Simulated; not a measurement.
{"formula": "GdNi", "space_group": "Cmcm", "property": "relaxed structure and ground state", "method": {"name": "r²SCAN+rVV10", "program": "dft", "in_general": "The crystal is relaxed with density functional theory in a plane-wave PAW code, using r²SCAN+rVV10, with spin. That is r²SCAN, a meta-GGA functional, with the nonlocal rVV10 term for dispersion forces. DFT starts from a learned potential's guess (PET-MAD or PET-OMat) where that lies near the starting structure, and from the starting structure too where the guess goes far. A few collinear magnetic orders are tried wherever a moment survives, and the relaxation keeps the starting symmetry unless such an order lowers it. All this is at 0 K, for perfectly ordered crystals, without zero-point energy, spin–orbit coupling or a Hubbard U.", "caveats": ["In our tests, without rVV10, r²SCAN made most magnetic metals' net moments too large, a few by over half. A weak moment can be several times too large, and even a large one may not be real."]}, "notes": ["In our tests, without rVV10, r²SCAN made most magnetic metals' net moments too large, a few by over half. A weak moment can be several times too large, and even a large one may not be real."], "caution": "Some of these results are doubtful; see the notes after them.", "structure": {"cell": {"a": 3.748, "b": 10.285, "c": 4.152}, "sites": [["Gd", "4c", 0, 0.1397, 0.25], ["Ni", "4c", 0, 0.4303, 0.25]], "relaxed_in": "r²SCAN+rVV10", "starting_structure": "a measured one from the Crystallography Open Database", "before_relaxation": {"space_group": "Cmcm", "cell": {"a": 3.778, "b": 10.365, "c": 4.221}, "sites": [["Gd", "4c", 0, 0.14, 0.25], ["Ni", "4c", 0, 0.428, 0.25]]}}, "values": {"volume_Å3_per_atom": 20.01, "density_g_per_cm3": 8.96, "formation_energy_eV_per_atom": -0.311, "cohesive_energy_eV_per_atom": 4.91, "band_gap_eV": 0.0, "magnetic_order": "ferromagnetic", "net_spin_moment_μB_per_formula_unit": 7.44, "largest_atomic_spin_moment_μB": 7.15}, "measured": ["Measured at an unlisted temperature: a = 3.778 Å, b = 10.365 Å and c = 4.221 Å (Blanco et al., Journal of Physics: Condensed Matter 4, 8233, 1992; COD 1539780). The relaxed volume is 3.2% smaller. In the measured cell, the relaxed fractional coordinates put every atom within 0.03 Å of its measured place."], "notes_on_the_results": {"notes": ["Relaxed GdNi: space group Cmcm, 4 atoms in the primitive cell, 20.01 Å³ per atom, 8.96 g/cm³", "Neighbours: Gd has 7 Ni (2 at 2.85, 4 at 2.89 and 1 at 2.99 Å) and 8 Gd (2 at 3.54, 4 at 3.60 and 2 at 3.75 Å). Ni has 2 Ni at 2.52 Å (111° apart) and 7 Gd (2 at 2.85, 4 at 2.89 and 1 at 2.99 Å).", "Formation energy: −0.311 eV per atom, from ferromagnetic hcp Gd (space group P6_3/mmc) and ferromagnetic fcc Ni (space group Fm-3m).", "Cohesive energy: 4.91 eV per atom, from free atoms. The elements' own are Gd 4.29, Ni 4.91. The calculated values leave out spin–orbit coupling.", "Magnetism: ferromagnetic, with a net moment of 7.44 μB per formula unit (μ₀M = 2.167 T). The moments within atomic spheres, whose radii are about 0.4 of each atom's shortest bond and so grow with it, are Gd 7.15, Ni −0.16 μB.", "This is the lowest state found from ten collinear starts. On the structure relaxed from parallel spins, rougher runs with fewer k-points give the states these energies in meV per Gd, by the share of Gd–Gd pairs that are opposed: parallel, 0; all at 3.54 Å, half at 3.60 Å and all at 3.75 Å, +10.6; half at 3.54 Å, half at 3.60 Å and all at 3.75 Å, +18.4; 1/4 at 3.54 Å, 1/4 at 3.60 Å and none at 3.75 Å, +19.3. With each relaxed and with the full k-points, the best other state lies 7.8 meV per Gd higher. The list leaves out further states, from +25 up.", "Band gap (r²SCAN+rVV10): none, so it is a metal. The density of states at the Fermi level, averaged over about 0.1 eV, is 0.68 per eV per atom. Its spin polarisation is 11%, in favour of the majority spin."], "on_the_method": {"caveats": ["The calculated values leave out spin–orbit coupling."]}}, "run_times": {"this_calculation": ["r²SCAN+rVV10 single point, 9 runs (spin-polarised): from 13 s (4 atoms, 120 k-points) to 18 s (4 atoms, 420 k-points, light settings) on 4 vCPUs (Intel Xeon), summing to 2.3 min.", "r²SCAN+rVV10 single point, 7 runs (spin-polarised): from 6 s (8 atoms, 320 k-points, light settings) to 49 s (8 atoms, 1,280 k-points) on 16 vCPUs, summing to 2.5 min.", "r²SCAN+rVV10 relaxation, 4 runs (spin-polarised, 6 steps): from 15 s (8 atoms, 240 k-points) to 1.9 min (8 atoms, 1,280 k-points) on 16 vCPUs, summing to 3.2 min.", "r²SCAN+rVV10 single point with band energies (4 atoms, 2,560 k-points, bands at 428 k-points, spin-polarised): 22 s on 16 vCPUs (AMD EPYC).", "Together these used 1.8 vCPU-hours."]}}